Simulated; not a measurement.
{"formula": "NiPd14Pt", "space_group": "Amm2", "property": "orbital make-up of the electronic states", "method": {"name": "r²SCAN, with Löwdin's projections of the states", "program": "our DFT code", "known_error": "In our tests on 61 crystals, our DFT code and VASP agreed within 0.05 eV on a centre and 1 point on a share nine times in ten, but another choice of orbitals often changes a share by 10 to 60% of itself, and typically moves a centre by 0.1 eV, or by 0.3 for an early metal's d and 0.7 for a metal's p."}, "notes": ["Our DFT code projects the states on free atoms' orbitals, made orthogonal by Löwdin's method, and our own script averages over energy, so counts and shares are approximate.", "A shell's centre is the mean energy of the middle 80% of its filled states, over all its element's atoms, and its marks are the means around their 10% and 90% points. Its count includes its share of the bonds, so a formally empty shell has one too.", "Energies are from the Fermi level, and states are counted down to −12 eV. A shell may have gaps between its marks, so its centre is a mean and needn't be a level. Weight in a distant band can pull a mark far out, and the centre too.", "Densities of states are of both spins, and are converged to about 5%, except beside narrow peaks and in dips. Those at the Fermi level are averaged over about 0.1 eV, so beside a steep edge they take in its tail.", "The rest of the states lies in shells that aren't named, such as most elements' outer s, or in no orbital, as between the atoms. Most metals' empty p shells aren't projected on, so their neighbours' counts and shares take in part of that weight.", "These states are calculated without spin–orbit coupling, which would split Pt 5d.", "The remaining notes are on the crystal's structure and ground state.", "r²SCAN can give a metal moments that are too large, or that the real one lacks, and can choose the wrong order."], "structure": {"cell": {"a": 9.051, "b": 5.494, "c": 9.534}, "sites": [["Ni", "2a", 0, 0, 0], ["Pd", "2b", 0.5, 0, 0.1648], ["Pd", "2b", 0.5, 0, 0.6648], ["Pd", "4c", 0.2476, 0, 0.8334], ["Pd", "4c", 0.2501, 0, 0.3323], ["Pd", "4d", 0, 0.2493, 0.2498], ["Pd", "4e", 0.5, 0.2493, 0.9152], ["Pd", "8f", 0.2458, 0.2483, 0.0812], ["Pt", "2a", 0, 0, 0.4989]], "relaxed_in": "r²SCAN", "starting_structure": "a calculated one from the Alexandria database"}, "values": {"filled_shells": {"Ni 3d": {"electrons_per_atom": 8.6, "centre_eV": -2.45, "lower_mark_eV": -4.3, "upper_mark_eV": -0.8}, "Pd 4d": {"electrons_per_atom": 9.3, "centre_eV": -2.64, "lower_mark_eV": -4.8, "upper_mark_eV": -0.6}, "Pt 5d": {"electrons_per_atom": 9.0, "centre_eV": -3.13, "lower_mark_eV": -5.2, "upper_mark_eV": -0.6}}, "states_at_the_fermi_level_per_eV_per_atom": 1.16, "mean_states_per_eV_per_atom_in_ranges_from_the_fermi_level": {"−1.5 to 0 eV": 1.73, "−0.3 to 0 eV": 1.42, "0 to 0.3 eV": 1.11, "0 to 1.5 eV": 0.5}, "shares_at_the_fermi_level_percent": {"Pd 4d": 82, "Pt 5d": 6, "Ni 3d": 5, "the rest": 7}, "states_at_the_fermi_level_per_eV_per_atom_of_its_element": {"Ni 3d": 0.92, "Pd 4d": 1.1, "Pt 5d": 1.1}}, "ground_state": {"method": "r²SCAN", "program": "our DFT code", "energy_above_hull_meV_per_atom": 25, "magnetic_order": "ferromagnetic"}, "notes_on_the_results": {"notes": ["Within 1.5 eV of the Fermi level the density of states, per eV and atom and averaged over about 0.1 eV, is highest (1.99) at −0.35 eV. Within 1.5 eV of the Fermi level it is lowest (0.23) at +1.00 eV."]}, "run_times": {"this_property": ["Our DFT code, r²SCAN single point with density of states, 2 runs (16 atoms, 1,568-point k-mesh for the density of states, spin-polarised): 5.8 min (256 k-points) and 6.3 min (726 k-points) on 16 vCPUs (AMD EPYC)."]}}